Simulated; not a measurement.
{"formula": "Li2ScPuSe4", "space_group": "P2/m", "property": "relaxed structure and formation energy", "method": {"name": "r²SCAN", "program": "dft", "known_error": "On compounds of Pa to Cm in our tests, with or without rVV10, it missed over 50 measured formation enthalpies by 0.07 to 0.08 eV per atom and 147 volumes by 2.2% on average."}, "notes": ["A learned potential took the relaxation's first steps, and DFT finished it. No distortion of lower symmetry was looked for, except any that an order of spins or orbitals brings, so the crystal may be unstable against one.", "The values with spin–orbit coupling rest on a further run, with no atom moved and the spins started along c. All the others leave it out. With Pa to Cm we haven't tested the coupling's effect on the formation energy against measurement, and it can differ much between functionals and between programs.", "The hull is built from a list of measured and predicted phases of these elements, in the same method. Most of those were relaxed by a learned potential and then loosely by DFT, which in a few left the potential's cell as it was.", "In our tests the cohesive energies of 22 transition metals missed by 0.4 eV per atom on average, and a compound carries its elements' errors in proportion.", "In our tests the cohesive energies of Th to Cm missed by up to 1 eV per atom.", "The density takes Pu's mass number as 244.", "A label such as Li1 counts that element's sites, in the structure's order.", "Our list of phases has no other structure of this formula, so none was compared.", "A partly filled 5f shell has several states in r²SCAN, and a calculation can end in one that is up to 0.1 eV per atom above the lowest, with another gap and another ranking of the magnetic orders.", "The moments on plutonium are the spins alone, without the orbital moment, which opposes the spin and is usually as large or larger. The real moments on plutonium, and their order, may be quite different, or they may vanish. With five 5f electrons plutonium's real moment is about 1 μB at most, and with six it is zero, so a larger spin here doesn't mean a larger real moment.", "Plutonium has no stable isotope, so this crystal is radioactive.", "With spin–orbit coupling a gap in r²SCAN is usually too narrow, so it needn't be nearer the real one than the gap without.", "r²SCAN can choose the wrong magnetic order, or give one to a crystal that really has none."], "caution": "Some of these results are doubtful; see the notes after them.", "values": {"formation_energy_eV_per_atom": -1.775, "energy_above_hull_meV_per_atom": 19, "cohesive_energy_eV_per_atom": 4.34, "band_gap_eV": 0.53, "gap_is_direct": false, "least_direct_gap_eV": 0.68, "density_g_per_cm3": 5.7, "volume_Å3_per_atom": 22.55, "magnetic_order": "ferromagnetic", "kind_of_order_is_decided_in_this_method": false, "net_moment_μB_per_formula_unit": 5.0, "formation_energy_with_spin_orbit_eV_per_atom": -1.765, "band_gap_with_spin_orbit_eV": 0.41, "dimensions_of_bonding": 3, "is_polar": false, "nearest_neighbours_Å": {"Sc–Se": 2.73, "Li–Se": 2.77, "Pu–Se": 2.88}, "neighbours": {"Li1": "6 Se at 2.77 Å [LiSe₆ octahedron, angles 87 to 93°]", "Li2": "6 Se (4 at 2.89 and 2 at 2.92 Å) [LiSe₆ octahedron]", "Sc": "6 Se (2 at 2.73 and 4 at 2.76 Å) [ScSe₆ octahedron, angles 86 to 94°]", "Pu": "6 Se at 2.88 Å [PuSe₆ octahedron, angles 86 to 94°]", "Se1": "2 Sc at 2.76 Å, 3 Li (1 at 2.77 and 2 at 2.89 Å) and 1 Pu at 2.88 Å", "Se2": "1 Sc at 2.73 Å, 3 Li (2 at 2.77 and 1 at 2.92 Å) and 2 Pu at 2.88 Å"}, "shortest_distances_of_other_pairs_Å": {"Li–Sc": 3.96, "Li–Pu": 3.96}, "lowest_mixture_of_other_formulas": [{"formula": "LiScSe2", "space_group": "R-3m", "share_of_atoms": 0.5, "formation_energy_eV_per_atom": -1.831, "structure_is_by_analogy": true}, {"formula": "Pu2Se3", "space_group": "Pnma", "share_of_atoms": 0.312, "formation_energy_eV_per_atom": -1.955, "structure_is_from": "the Materials Project"}, {"formula": "Li2Se", "space_group": "Fm-3m", "share_of_atoms": 0.188, "formation_energy_eV_per_atom": -1.429, "structure_is_from": "the Materials Project"}], "energy_above_that_mixture_meV_per_atom": 19}, "structure": {"cell": {"a": 6.841, "b": 4.027, "c": 6.965, "beta": 109.9}, "sites": [["Li", "1a", 0, 0, 0], ["Li", "1f", 0, 0.5, 0.5], ["Sc", "1e", 0.5, 0.5, 0], ["Pu", "1g", 0.5, 0, 0.5], ["Se", "2m", 0.2564, 0, 0.766], ["Se", "2n", 0.248, 0.5, 0.2319]], "relaxed_in": "r²SCAN", "before_relaxation": {"source": "a calculated one from the Alexandria database", "space_group": "P2/m", "cell": {"a": 6.837, "b": 4.004, "c": 6.928, "beta": 109.88}, "sites": [["Li", "1a", 0, 0, 0], ["Li", "1f", 0, 0.5, 0.5], ["Sc", "1e", 0.5, 0.5, 0], ["Pu", "1g", 0.5, 0, 0.5], ["Se", "2m", 0.2538, 0, 0.7638], ["Se", "2n", 0.2483, 0.5, 0.2357]]}}, "notes_on_the_results": {"notes": ["Through its 6 Se, Li1 shares edges with 6 Li, 4 Sc and 2 Pu, and corners with 6 Pu. Through its 6 Se, Li2 shares edges with 6 Li, 2 Sc and 4 Pu, and corners with 6 Sc. Through its 6 Se, Sc shares edges with 6 Li, 2 Sc and 4 Pu, and corners with 6 Li. Through its 6 Se, Pu shares edges with 6 Li, 4 Sc and 2 Pu, and corners with 6 Li.", "The formation energy is relative to bcc Li, hcp Sc (ferromagnetic in r²SCAN, unlike the real metal; the moments lower that metal by about 40 meV per Sc atom), distorted δ-Pu (not its usual form, antiferromagnetic in r²SCAN, unlike the real metal) and trigonal Se.", "The magnetic order is undecided, since the lowest states are too close to rank with confidence.", "The gap depends on the order: in r²SCAN and on the same k-points, another state, with opposed spins and no net moment, has a gap that is 0.31 eV wider.", "The band gap is indirect, from Γ to the zone-boundary point k = (0, 0.5, 0.5). Both edges of the gap belong to the majority spin. The least direct gap within one spin lies at Γ. r²SCAN puts the filled 5f levels of plutonium too high and the empty ones too low, so the real gap may be much wider than r²SCAN's. Here k is in the reciprocal axes of the conventional cell.", "Spin–orbit coupling changes the gap by at most a third, and on average narrows the direct gaps by under a third of the least one, so the bands are taken not to be inverted by it."]}, "run_times": {"relaxation_and_ground_state": ["The learned potential PET-OMat, first guess at the structure, which DFT may not use (8 atoms): 6 s on 4 vCPUs (AMD EPYC).", "r²SCAN single point, 14 runs (spin-polarised): from 30 s (8 atoms, 72 k-points, light settings) to 71 s (16 atoms, 36 k-points, light settings) on 4 vCPUs (Intel Xeon), summing to 10 min.", "r²SCAN single point, 4 runs (spin-polarised): from 32 s (8 atoms, 224 k-points) to 38 s (8 atoms, 240 k-points) on 16 vCPUs (Intel Xeon), summing to 2.4 min.", "r²SCAN relaxation (8 atoms, 120 k-points, spin-polarised, 7 steps): 71 s on 16 vCPUs (Intel Xeon).", "r²SCAN single point with band energies, 2 runs (8 atoms, 240 k-points, spin-polarised): 34 s (bands at 32 k-points) and 62 s (bands at 217 k-points) on 16 vCPUs (Intel Xeon).", "r²SCAN single point with band energies (8 atoms, 72 k-points, bands at 17 k-points, spin-polarised): 57 s on 4 vCPUs (Intel Xeon).", "r²SCAN+SOC single point with band energies, 2 runs (8 atoms, 72 k-points): 69 s (bands at 17 k-points) and 5.6 min (with a search for the band edges over many further k-points) on 16 vCPUs (Intel Xeon).", "Together these used 3.9 vCPU-hours."]}}